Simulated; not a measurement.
{"material": "amorphous Hf₅₉Al₄₁ oxynitride with 49% N", "nominal_atomic_percent": {"Al": 16.79, "Hf": 24.16, "N": 28.93, "O": 30.11}, "how_its_cells_were_made": "The learned potential PET-MAD-S 1.6 cooled 6 melts of about 100 atoms (starting temperature 4100 to 4500 K) at 91 to 99 K/ps, with its pressure corrected to DFT's, to 45% of their starting temperature, and then to 300 K in a few ps. VASP, in r²SCAN+rVV10 without spin, then relaxed each glass's atoms and volume at 0 K. Springs kept the hot anions from pairing. So fast a quench leaves more disorder than a real glass has, and the composition may really crystallise or unmix.", "cell": "Number 6 of 6. One cell's values scatter about the glass's.", "atoms_in_the_cell": {"Al": 17, "Hf": 24, "N": 29, "O": 30}, "structure": {"method": "A learned potential's quench, last relaxed in r²SCAN+rVV10 by our DFT code.", "cubic_cell_side_angstrom": 10.606, "positions_angstrom": {"Al": [[5.62, 1.06, 3.15], [3.38, 5.02, 7.04], [4.22, 0.05, 0.41], [0.56, 2.6, 1.8], [0.63, 9.8, 5.98], [6.38, 8.53, 10.32], [0.68, 3.46, 7.72], [6.59, 5.54, 0.69], [6.62, 8.49, 4.08], [8.67, 10.28, 3.4], [7.59, 0.74, 0.54], [5.51, 2.71, 0.67], [1.48, 0.58, 9.04], [0.67, 8.26, 3.09], [10.35, 10.29, 1.04], [0.63, 5.62, 10.02], [5.94, 4.5, 8.58]], "Hf": [[8.59, 6.64, 9.22], [3.05, 4.69, 2.21], [10.29, 1.81, 5.3], [3.82, 6.56, 10.0], [3.96, 7.99, 2.17], [8.49, 4.57, 6.53], [6.38, 1.41, 8.49], [7.98, 2.99, 3.19], [6.14, 7.46, 7.23], [5.54, 0.01, 5.89], [2.73, 3.56, 9.92], [9.05, 6.52, 1.9], [3.37, 7.4, 5.12], [0.81, 7.02, 7.28], [1.18, 8.57, 10.2], [5.49, 3.59, 5.37], [0.56, 4.76, 4.6], [6.14, 5.87, 3.39], [9.2, 7.59, 4.96], [2.45, 0.34, 3.32], [2.66, 1.66, 6.5], [9.33, 3.23, 10.23], [8.93, 10.06, 8.26], [3.65, 9.38, 8.09]], "N": [[2.82, 10.23, 9.93], [4.11, 4.8, 8.76], [4.91, 6.17, 1.24], [7.54, 4.92, 2.18], [10.44, 6.57, 3.52], [10.55, 10.35, 9.75], [6.42, 2.14, 4.49], [4.52, 0.74, 7.43], [9.82, 6.02, 6.34], [1.06, 3.2, 5.99], [1.42, 0.69, 5.05], [7.18, 5.7, 7.96], [9.31, 3.72, 4.75], [1.9, 2.23, 8.4], [5.1, 7.64, 3.83], [5.14, 8.02, 9.01], [0.03, 7.21, 9.21], [0.09, 8.47, 1.34], [2.19, 5.3, 0.31], [8.07, 1.74, 9.64], [6.66, 1.81, 1.78], [7.84, 7.43, 3.3], [2.43, 8.97, 3.28], [4.64, 8.82, 6.29], [7.49, 7.12, 0.25], [9.51, 5.25, 0.02], [10.05, 9.33, 4.25], [1.39, 3.7, 3.0], [3.81, 3.21, 0.95]], "O": [[2.85, 6.41, 3.33], [4.64, 6.12, 6.35], [2.13, 5.81, 6.01], [0.89, 0.82, 1.93], [1.28, 4.98, 8.4], [7.23, 10.04, 9.95], [1.84, 10.32, 7.44], [1.66, 8.28, 5.82], [3.72, 3.43, 6.29], [9.39, 2.74, 1.63], [0.71, 2.92, 0.01], [6.91, 5.04, 5.14], [9.03, 1.31, 3.81], [8.71, 10.45, 1.62], [6.39, 4.05, 10.28], [9.89, 0.64, 6.84], [4.16, 0.78, 4.56], [5.19, 1.32, 10.15], [4.72, 4.42, 3.67], [2.78, 7.82, 0.56], [7.21, 0.17, 7.17], [6.79, 10.19, 3.74], [4.14, 0.59, 2.11], [6.37, 3.18, 7.43], [5.2, 9.2, 0.94], [2.52, 7.62, 8.48], [10.11, 8.73, 6.97], [7.88, 8.29, 8.28], [9.54, 3.58, 8.07], [7.3, 8.26, 5.71]]}}, "density": {"method": "The volume that VASP's r²SCAN+rVV10 gave after the learned potential's quench.", "known_error": "It was 4% from the measured density (root mean square) in 45 oxide glasses and dense films.", "g_per_cm3": 7.83}, "thermal_conductivity": {"method": "Calculated by the harmonic theory of Allen and Feldman, in r²SCAN+rVV10 without spin, by our plane-wave PAW DFT code. That relaxed the cell's atoms again at its volume, to 0.003 eV/Å, and found its force constants by perturbation theory, at 500 eV and Γ. They were interpolated to 4×4×4 wavevectors, with the long-ranged forces of the Born charges. A mode's diffusivity sums its couplings to the others by the heat flux, and we gave that sum's delta function a Gaussian's standard deviation of 1.3 meV, which is four spacings of the lower half of the modes. The modes have Bose–Einstein statistics, and the structure is frozen at every temperature. Anharmonicity, the long free paths of sound waves, any electrons' heat and a film's interfaces are left out.", "known_error": "It usually reads low, and it failed its check on films. For about 55 bulk oxide glasses at room temperature, it gave a median 0.8 of the measured value, and 0.65 to 1.1 for eight in ten. About a quarter of those were measured as diffusivities, which we multiplied by our own heat capacities. For 19 oxide and nitride films the median was 0.8 too, but that range was 0.5 to 1.6, and it predicted the changes between one laboratory's films no better than assuming none. In–Zn and In–Ga–Zn oxides read 0.45 to 0.75, and no oxide of Hf or Zr could be checked. Other temperatures are nearly unchecked, and the cold values can be much lower still, as Si₃N₄'s was at 100 K.", "at_300_k_w_per_m_k": 0.764, "along_x_y_and_z_at_300_k_w_per_m_k": [0.79, 0.723, 0.778], "by_temperature_w_per_m_k": {"100 K": 0.343, "150 K": 0.488, "200 K": 0.606, "250 K": 0.696, "300 K": 0.764, "400 K": 0.851, "500 K": 0.902, "600 K": 0.932}}, "dielectric_response": {"method": "Perturbation theory in r²SCAN+rVV10 by our DFT code, on a shifted 2×2×2 mesh, with the ions' part from the harmonic modes at Γ. One soft mode can dominate that part in a cell.", "known_error": "These weren't themselves checked against measurements. In 356 oxide cells both constants were a median 2% above those of a method in VASP, whose static constant erred by about 25% against measured oxides. That one was 1.6 to 1.8 times too high for five of nine films with much La or Zr, and only 0.4 to 0.6 of the four highest measured constants, those of Nb₂O₅, SrTa₂O₆, LaLuO₃ and a bismuth borate.", "electronic_dielectric_constant": 5.16, "static_dielectric_constant": 20.6, "mean_born_charges_e": {"Al": 2.84, "Hf": 4.78, "N": -3.02, "O": -2.52}}, "run_times": ["r²SCAN+rVV10 relaxation, perturbation theory with a field and Allen–Feldman sums in our DFT code (100 atoms): 763 s on 16 vCPUs (AMD EPYC)."]}